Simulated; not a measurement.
{"formula": "Cs2Sb", "space_group": "Pnma", "property": "the band gap in LAK, TASK, mTASK or HLE17, semilocal stand-ins for a hybrid", "method": {"name": "a meta-GGA made for gaps, starting from the crystal as relaxed in r²SCAN+rVV10", "program": "VASP 6.6.1", "settings": {"functional": "mTASK"}, "run_in": "mTASK", "in_general": "Each meta-GGA is self-consistent on the ground state's structure and magnetic order, without spin–orbit coupling. Against measured gaps, our mean signed errors for s–p semiconductors and for insulators over 4.5 eV were: TASK +0.1 and −0.5 eV, mTASK +0.4 and +0.5, LAK −0.2 and −2.4, HLE17 −0.3 and −1.7, and r²SCAN −0.6 and −2.5. All were low for oxides with empty d shells, and TASK averaged −0.7 in oxides and fluorides. VASP gives the levels, and our own scripts find the band edges. Any check in GPAW calls Libxc through a wrapper of our own for LAK and HLE17, and makes some of its PAW files afresh.", "caveats": ["Where Na or a heavier alkali is a main cation, and any other metal is Bi or of groups 1 and 2, mTASK can make a gap far too wide."]}, "notes": ["Where Na or a heavier alkali is a main cation, and any other metal is Bi or of groups 1 and 2, mTASK can make a gap far too wide. TASK gives CsK₂Sb 2.9 eV, and mTASK 3.4, for a measured 1.2 (as quoted by Aryal et al., 2025). In our 19 such crystals to which r²SCAN gives under 3.5 eV, TASK lay 1.1 eV over HSE06 on average, though HSE06 may itself be too low."], "values": {"band_gap_in_mTASK_in_eV": 2.03, "excess_of_the_least_direct_gap_over_the_band_gap_in_mTASK_in_eV": 0.03}, "structure": {"cell": {"a": 16.051, "b": 6.346, "c": 11.129}, "sites": [["Cs", "4c", 0.0048, 0.25, 0.1727], ["Cs", "4c", 0.207, 0.25, 0.9123], ["Cs", "4c", 0.255, 0.25, 0.245], ["Cs", "4c", 0.4416, 0.25, 0.918], ["Sb", "4c", 0.1665, 0.25, 0.569], ["Sb", "4c", 0.347, 0.25, 0.5959]], "relaxed_in": "r²SCAN+rVV10", "starting_structure": "a measured one from the Crystallography Open Database"}, "notes_on_the_results": {"notes": ["Band gap in mTASK, by VASP, on the structure that r²SCAN+rVV10 gave: 2.03 eV, indirect, from a point near k = (0.48, 0.31, 0) to a point near k = (0.21, 0, 0). The least direct gap is 2.06 eV, at a point near k = (0.21, 0, 0). Here k is in the reciprocal axes of the conventional cell.", "Band gap in r²SCAN+rVV10 itself, by our DFT code in the ground state: 0.59 eV, indirect, from a point near k = (0.37, 0.26, 0) to Γ."]}, "run_times": {"this_calculation": ["VASP, mTASK ground state and band-edge search (24 atoms, 24 k-points): 28 min on 16 vCPUs (AMD EPYC)."]}}